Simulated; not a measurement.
{"formula": "La4Mg", "space_group": "I4/mmm", "property": "relaxed structure and formation energy", "method": {"name": "r²SCAN", "program": "dft", "known_error": "On alloys and other crystals with few anions or none in our tests, it missed measured formation enthalpies by 0.05 eV per atom and volumes by 1.5% on average. Its competing phases and elements may have used any of our builds. Put on one zero, their energies agreed within 0.13 meV per atom in nine of ten, but about one magnetic run in fifty ended in another state."}, "notes": ["The hull is built from a list of measured and predicted phases of these elements, in the same method. Most of those were relaxed by a learned potential and then loosely by DFT, which in a few left the potential's cell as it was.", "The states at the Fermi level are averaged over about 0.1 eV.", "A label such as La1 counts that element's sites, in the structure's order.", "The formation energy is relative to double hcp La and hcp Mg.", "Our list of phases has no other structure of this formula, so none was compared.", "r²SCAN can give a metal moments that are too large, or that the real one lacks, and can choose the wrong order."], "values": {"formation_energy_eV_per_atom": -0.065, "energy_above_hull_meV_per_atom": 0, "cohesive_energy_eV_per_atom": 3.55, "band_gap_eV": 0.0, "states_at_fermi_level_per_eV_per_atom": 0.9, "unenhanced_sommerfeld_coefficient_mJ_per_K2_per_mol_of_atoms": 2.12, "density_g_per_cm3": 5.38, "volume_Å3_per_atom": 35.82, "magnetic_order": "ferromagnetic", "kind_of_order_is_decided_in_this_method": true, "net_moment_μB_per_formula_unit": 0.65, "dimensions_of_bonding": 3, "is_polar": false, "nearest_neighbours_Å": {"La–Mg": 3.46, "La–La": 3.76}, "neighbours": {"La1": "12 La (4 at 3.76, 4 at 3.78 and 4 at 3.85 Å) [cuboctahedron]", "La2": "4 Mg at 3.46 Å and 8 La (4 at 3.76 and 4 at 3.85 Å)", "Mg": "8 La at 3.46 Å"}, "shortest_distances_of_other_pairs_Å": {"Mg–Mg": 3.85}, "lowest_mixture_of_other_formulas": [{"formula": "La2Mg", "space_group": "I4/mmm", "share_of_atoms": 0.6, "formation_energy_eV_per_atom": -0.085, "structure_is_by_analogy": true}, {"formula": "La", "share_of_atoms": 0.4}], "energy_above_that_mixture_meV_per_atom": -14}, "structure": {"cell": {"a": 3.853, "c": 24.133}, "sites": [["La", "4e", 0, 0, 0.1958], ["La", "4e", 0, 0, 0.4117], ["Mg", "2a", 0, 0, 0]], "relaxed_in": "r²SCAN", "before_relaxation": {"source": "a calculated one from the Materials Project", "space_group": "I4/mmm", "cell": {"a": 3.812, "c": 23.835}, "sites": [["La", "4e", 0, 0, 0.1939], ["La", "4e", 0, 0, 0.4116], ["Mg", "2a", 0, 0, 0]]}}, "notes_on_the_results": {"notes": ["DFT reaches this structure both by itself and after a learned potential has taken the relaxation's first steps. No distortion of lower symmetry was looked for, except any that an order of spins or orbitals brings, so the crystal may be unstable against one."]}, "run_times": {"relaxation_and_ground_state": ["The learned potential PET-MAD, first guess at the structure, which DFT may not use (5 atoms): 10 s on 4 vCPUs (Intel Xeon).", "r²SCAN single point, 2 runs (5 atoms, spin-polarised): 13 s (64 k-points) and 82 s (243 k-points, light settings) on 4 vCPUs (Intel Xeon 6975P-C).", "r²SCAN relaxation, 4 runs (5 atoms, spin-polarised): from 12 s (100 k-points, 4 steps) to 2.2 min (648 k-points, 5 steps) on 4 vCPUs, summing to 4.0 min.", "r²SCAN relaxation (5 atoms, 484 k-points, spin-polarised, 5 steps): 55 s on 16 vCPUs (AMD EPYC 7R32).", "r²SCAN relaxation (10 atoms, 324 k-points, spin-polarised, 4 steps): 5 s on one H100 GPU.", "r²SCAN single point, 9 runs: from 8 s (5 atoms, 243 k-points, light settings) to 32 s (10 atoms, 100 k-points, spin-polarised, light settings) on 4 vCPUs, summing to 2.5 min.", "r²SCAN single point (10 atoms, 100 k-points, spin-polarised, light settings): 15 s on 16 vCPUs (AMD EPYC).", "r²SCAN single point with band energies (5 atoms, 648 k-points, bands at 119 k-points, spin-polarised): 39 s on 4 vCPUs (AMD EPYC 9R45).", "Together these used 54 vCPU-minutes and 5 s of an H100."]}}